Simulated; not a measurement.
{"formula": "ZrRhIrCu", "space_group": "Pmmm", "property": "Mössbauer parameters", "of": {"nucleus": "193Ir"}, "method": {"name": "r²SCAN", "program": "dft", "known_error": "These runs use's own PAW data, which differ from the ground state's."}, "notes": ["Spin–orbit coupling is left out, which can move the gradients at and beside Ir. In our tests it moved some heavy elements' by next to nothing, and Bi's in Bi₂Se₃ by over half."], "values": {"sites": {"Ir": {"isomer_shift_mm_per_s": 0.69, "quadrupole_splitting_mm_per_s": -2.29, "Vzz_1e21_V_per_m2": -14.2, "asymmetry": 0.53, "Vzz_axis": "along b"}}}, "structure": {"cell": {"a": 3.708, "b": 3.992, "c": 4.026}, "sites": [["Zr", "1a", 0, 0, 0], ["Rh", "1f", 0.5, 0.5, 0], ["Ir", "1d", 0.5, 0, 0.5], ["Cu", "1g", 0, 0.5, 0.5]], "relaxed_in": "r²SCAN", "starting_structure": "a calculated one from the Alexandria database"}, "ground_state": {"method": "r²SCAN", "program": "dft", "energy_above_hull_meV_per_atom": 27, "magnetic_order": "none"}, "notes_on_the_results": {"notes": ["The parameters are for atoms at rest. Velocities are for the γ ray of 73 keV. The splitting has the sign of eQVzz, for the ground level's tabulated quadrupole moment Q of +751 mb (Stone, IAEA, INDC(NDS)-0833, 2021).", "By Löwdin's projections in the DFT code, Ir's d orbitals hold 8.12 electrons, and dxy + dx²−y² − (dxz + dyz)/2 − dz² is +0.01, with z along the axis of Vzz. These counts move charge from anions to cations, so they compare only between sites with like neighbours, and to about 0.03 electron. A positive imbalance makes Vzz more positive, but uneven p orbitals, which aren't counted, often outweigh it.", "The isomer shift is against Ir metal, from the density at the nucleus by a straight line that is fitted to the measured shifts of 7 sites. So few sites make the known error itself unsure, and five of them are complex ions, which we calculated in salts of our own choice."]}, "run_times": {"this_property": ["r²SCAN single point with electric field gradients (4 atoms, 16,720 k-points): 6.0 min on 4 vCPUs (Intel Xeon).", "r²SCAN single point with electric field gradients on a coarser k-mesh as a check (4 atoms, 6,160 k-points): 1.9 min on 4 vCPUs (Intel Xeon).", "r²SCAN single point (4 atoms, 3,432 k-points): 33 s on 4 vCPUs (AMD EPYC).", "Together these used 34 vCPU-minutes."]}}